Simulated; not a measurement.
{"formula": "Sc2O2Se", "space_group": "P-3m1", "property": "Bader charges", "method": {"name": "r²SCAN, with Bader's analysis of the density", "program": "our DFT code", "known_error": "In our tests on over 100 crystals, our DFT code's and VASP's mean charges of an element differed by 0.01 e in the median, and by about 0.3 e at most, in perchlorates, where our DFT code's match a calculation with all the electrons."}, "notes": ["A Bader charge is not an oxidation state: in a salt it's usually smaller, and in an alloy it also counts how the atoms share the space.", "Our own script averages the atoms' charges, and gives any maximum of the density on a bond between two like atoms of a non-metal or metalloid to those atoms.", "The remaining notes are on the crystal's structure and ground state.", "The gap in r²SCAN is typically 20 to 30% too narrow, by our tests."], "caution": "The crystal's structure or ground state is in some doubt; see the notes after the results.", "structure": {"cell": {"a": 3.58, "c": 6.451}, "sites": [["Sc", "2d", "1/3", "2/3", 0.296], ["O", "2d", "1/3", "2/3", 0.6256], ["Se", "1a", 0, 0, 0]], "relaxed_in": "r²SCAN", "starting_structure": "a calculated one from the Alexandria database"}, "values": {"mean_charges_e": {"Sc": 2.0, "O": -1.37, "Se": -1.26}, "mean_basin_volumes_Å3": {"Sc": 9.2, "O": 13.2, "Se": 26.8}}, "ground_state": {"method": "r²SCAN", "program": "our DFT code", "energy_above_hull_meV_per_atom": 11, "magnetic_order": "none"}, "notes_on_the_results": {"notes": ["The remaining notes are on the crystal's structure and ground state.", "Another structure of this formula, one built by analogy with a form of Sc₂O₂S, in space group P6_3/mmc, lies 11 meV per atom below the crystal."]}, "run_times": {"this_property": ["Our DFT code, r²SCAN single point with Bader charges (5 atoms, 648 k-points): 6 s on 4 vCPUs (AMD EPYC)."]}}